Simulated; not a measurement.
{"formula": "V12CoSi3", "space_group": "Pmmm", "property": "magnetic ground state among collinear orders", "method": {"name": "r²SCAN", "program": "dft", "known_error": "On metals of V to Ni other than oxides and halides in our tests, it told rightly whether a magnet has a net moment or is an antiferromagnet in 82 of 96, made strong magnets' net moments 14% too large on average, and gave moments to 13 of 22 that have no magnetic order. Its competing phases and elements may have used any of our builds. Put on one zero, their energies agreed within 0.13 meV per atom in nine of ten, but about one magnetic run in fifty ended in another state."}, "notes": ["r²SCAN puts the magnetic metals Cr, Fe and Co too low in energy beside many of their compounds, so one that has been made can seem unstable, most of all where that element is among its competing phases."], "structure": {"cell": {"a": 4.645, "b": 4.659, "c": 9.347}, "sites": [["V", "2m", 0, 0.2528, 0], ["V", "2n", 0, 0.2436, 0.5], ["V", "2s", 0.5, 0, 0.1168], ["V", "2s", 0.5, 0, 0.3693], ["V", "4x", 0.2505, 0.5, 0.248], ["Co", "1f", 0.5, 0.5, 0], ["Si", "1h", 0.5, 0.5, 0.5], ["Si", "2q", 0, 0, 0.2506]], "relaxed_in": "r²SCAN", "starting_structure": "a guess, made by putting other elements into another crystal's structure, and relaxing or resizing it with learned potentials"}, "values": {"magnetic_order": "none", "kind_of_order_is_decided_in_this_method": true, "net_moment_μB_per_formula_unit": 0.0}, "ground_state": {"method": "r²SCAN", "program": "dft", "energy_above_hull_meV_per_atom": 6}, "notes_on_the_results": {"notes": ["No lower state came from starting with parallel or opposed spins."]}}